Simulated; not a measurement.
{"formula": "Ni7Cu3", "space_group": "C2/m", "property": "orbital make-up of the electronic states", "method": {"name": "r²SCAN, with Löwdin's projections of the states", "program": "our DFT code", "known_error": "In our tests on 61 crystals, our DFT code and VASP agreed within 0.05 eV on a centre and 1 point on a share nine times in ten, but another choice of orbitals often changes a share by 10 to 60% of itself, and typically moves a centre by 0.1 eV, or by 0.3 for an early metal's d and 0.7 for a metal's p."}, "notes": ["Our DFT code projects the states on free atoms' orbitals, made orthogonal by Löwdin's method, and our own script averages over energy, so counts and shares are approximate.", "A shell's centre is the mean energy of the middle 80% of its filled states, over all its element's atoms, and its marks are the means around their 10% and 90% points. Its count includes its share of the bonds, so a formally empty shell has one too.", "Energies are from the Fermi level, and states are counted down to −12 eV. A shell may have gaps between its marks, so its centre is a mean and needn't be a level. Weight in a distant band can pull a mark far out, and the centre too.", "Densities of states are of both spins, and are converged to about 5%, except beside narrow peaks and in dips. Those at the Fermi level are averaged over about 0.1 eV, so beside a steep edge they take in its tail.", "The rest of the states lies in shells that aren't named, such as most elements' outer s, or in no orbital, as between the atoms. Most metals' empty p shells aren't projected on, so their neighbours' counts and shares take in part of that weight.", "The remaining notes are on the crystal's structure and ground state.", "r²SCAN can give a metal moments that are too large, or that the real one lacks, and can choose the wrong order."], "structure": {"cell": {"a": 12.626, "b": 3.498, "c": 4.961, "beta": 101.3}, "sites": [["Ni", "2a", 0, 0, 0], ["Ni", "4i", 0.1999, 0, 0.5973], ["Ni", "4i", 0.4, 0, 0.6997], ["Ni", "4i", 0.4019, 0, 0.2015], ["Cu", "2c", 0, 0, 0.5], ["Cu", "4i", 0.1999, 0, 0.0992]], "relaxed_in": "r²SCAN", "starting_structure": "a calculated one from the Alexandria database"}, "values": {"filled_shells": {"Ni 3d": {"electrons_per_atom": 8.9, "centre_eV": -1.97, "lower_mark_eV": -4.1, "upper_mark_eV": -0.5}, "Cu 3d": {"electrons_per_atom": 9.7, "centre_eV": -3.1, "lower_mark_eV": -4.5, "upper_mark_eV": -1.3}}, "states_at_the_fermi_level_per_eV_per_atom": 0.78, "mean_states_per_eV_per_atom_in_ranges_from_the_fermi_level": {"−1.5 to 0 eV": 2.02, "−0.3 to 0 eV": 1.02, "0 to 0.3 eV": 0.85, "0 to 1.5 eV": 0.51}, "shares_at_the_fermi_level_percent": {"Ni 3d": 79, "Cu 3d": 8, "the rest": 14}, "states_at_the_fermi_level_per_eV_per_atom_of_its_element": {"Ni 3d": 0.88, "Cu 3d": 0.21}}, "ground_state": {"method": "r²SCAN", "program": "our DFT code", "energy_above_hull_meV_per_atom": 55, "magnetic_order": "ferromagnetic"}, "notes_on_the_results": {"notes": ["Within 1.5 eV of the Fermi level the density of states, per eV and atom and averaged over about 0.1 eV, is highest (3.06) at −0.90 eV. Within 1.5 eV of the Fermi level it is lowest (0.27) at the upper end of that range."]}, "run_times": {"this_property": ["Our DFT code, r²SCAN single point with density of states (10 atoms, 847 k-points, 5,600-point k-mesh for the density of states, spin-polarised): 5.4 min on 16 vCPUs (Intel Xeon)."]}}